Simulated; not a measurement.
{"formula": "CaFeGaO4", "space_group": "Cmcm", "property": "effective masses", "method": {"name": "r²SCAN+U without spin–orbit coupling or phonons, as the bare bands' conductivity masses, averaged over each edge's carriers at 300 K", "program": "The DFT code and BoltzTraP2 26.3.1"}, "notes": ["A carrier's mass is the harmonic mean over directions.", "The distance to the next band is the least at one k-point, among the states within 0.1 eV of the edge.", "The masses are averaged over magnetic domains.", "The moments are held in their order, which a real crystal may have lost at 300 K. Another order, even of nearly the same energy, can halve or double a heavy mass.", "Values are capped at 50 mₑ. A heavier mass is only rough, and the interpolation's noise can make it far too light.", "These masses can depend strongly on the U, and with the same U two codes differed by a quarter in one of our tests. Real carriers in such a crystal may hop as small polarons, which are left out.", "The remaining notes are on the crystal's structure and ground state.", "In our tests on oxides, the gap in r²SCAN with a U missed measured ones by 0.5 eV on average, and was about as often too wide as too narrow.", "r²SCAN+U can choose the wrong magnetic order, or give one to a crystal that really has none."], "caution": "Some of these results are doubtful; see the notes after them.", "structure": {"cell": {"a": 6.106, "b": 9.284, "c": 6.403}, "sites": [["Ca", "4a", 0, 0, 0], ["Fe", "4c", 0, 0.353, 0.25], ["Ga", "4c", 0, 0.646, 0.25], ["O", "8f", 0, 0.2523, 0.5046], ["O", "8g", 0.2206, 0.5023, 0.25]], "relaxed_in": "r²SCAN+U (U = 2.5 eV on Fe)", "starting_structure": "a calculated one from the Alexandria database"}, "values": {"electron_mass_mₑ": 9.4, "electron_masses_by_direction_mₑ": {"along b": 4.8, "along a": 10, "along c": "over 50"}, "electron_density_of_states_mass_mₑ": 7.9, "effective_density_of_conduction_states_at_300_K_per_cm3": 5.5e+20, "distance_to_the_next_conduction_band_of_its_spin_eV": 0.0, "hole_mass_mₑ": 3.1, "hole_masses_by_direction_mₑ": {"along a": 1.2, "along b": 9.9, "along c": "over 50"}, "hole_density_of_states_mass_mₑ": 5.5, "effective_density_of_valence_states_at_300_K_per_cm3": 3.2e+20, "distance_to_the_next_valence_band_of_its_spin_eV": 0.01}, "ground_state": {"method": "r²SCAN+U", "program": "dft", "energy_above_hull_meV_per_atom": 73, "magnetic_order": "antiferromagnetic"}, "notes_on_the_results": {"notes": ["Electrons: 4.84 mₑ along b, 9.96 along a and 89 along c, with a harmonic mean of 9.43. Their density-of-states mass, with all bands and valleys, is 7.88 mₑ. At the edge's own wavevector, the next band of its spin lies 0.06 eV higher. Among the states within 0.1 eV of the edge, that vertical distance falls to zero.", "Holes: 1.17 mₑ along a, 9.90 along b and 240 along c, with a harmonic mean of 3.12. Their density-of-states mass, with all bands and valleys, is 5.46 mₑ. At the edge's own wavevector, the next band of its spin lies 0.05 eV lower. Among the states within 0.1 eV of the edge, that vertical distance falls to about 0.01 eV.", "The magnetic cell is twice as large as the crystal's primitive cell. That folds the bands, so the next band can be the same one, brought from another wavevector."], "on_the_method": {"known_error": "We have no test on magnets or on bands as narrow as its electrons' and holes', whose masses depend strongly on the functional and the U, and whose real carriers often hop as small polarons."}}, "run_times": {"this_property": ["r²SCAN+U single point with band energies, 6 runs (28 atoms, 96 k-points, spin-polarised): from 28 s (bands at 2 k-points) to 2.6 min (bands at 320 k-points) on 16 vCPUs (AMD EPYC), summing to 7.8 min.", "BoltzTraP2, band interpolation and Boltzmann transport (28 atoms, 28 bands, 457 irreducible k-points): 10 s on 4 vCPUs (AMD EPYC).", "Together these used 2.1 vCPU-hours."]}}